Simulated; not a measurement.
{"formula": "Ag4Hg3Sn2Se9", "space_group": "P1", "property": "point defect", "of": {"defect": "Se vacancy", "site": ["Se", "1a", -0.0422, 0.3379, 0.4113]}, "method": {"name": "DD-RSH-CAM supercell at one k-point, with the atoms held where r²SCAN+rVV10 left them after a search in PBEsol, and corrected for its size", "program": "VASP 6.6.1, with our DFT code for the band gap and the permittivities, and pydefect 0.10.1 for the correction", "known_error": "Seven anion vacancies' levels were 0.2 eV from measured ones on average."}, "notes": ["Those differ slightly, which adds to the error of any difference between the runs, and can by itself fail a check.", "Only the nearest neighbours are listed, so longer bonds may be left out.", "The remaining notes are on the crystal's structure and ground state.", "r²SCAN+rVV10 puts Cu's and Ag's filled d levels too high, so such a compound's gap is typically 0.6 to 1.1 eV too narrow, and can close."], "caution": "Some of these results are doubtful; see the notes after them.", "structure": {"cell": {"a": 7.378, "b": 7.234, "c": 10.409, "alpha": 93.43, "beta": 89.21, "gamma": 119.06}, "sites": [["Ag", "1a", 0, 0, 0], ["Ag", "1a", 0.0659, 0.6698, 0.2767], ["Ag", "1a", 0.0318, 0.348, 0.6717], ["Ag", "1a", 0.3008, 0.6136, -0.1065], ["Hg", "1a", 0.3139, 0.4265, 0.3386], ["Hg", "1a", 0.8131, 0.8084, 0.5416], ["Hg", "1a", 0.6887, 0.0466, 0.2542], ["Sn", "1a", 0.3714, 1.0151, 0.6146], ["Sn", "1a", 0.6569, 0.3387, -0.0367], ["Se", "1a", -0.0422, 0.3379, 0.4113], ["Se", "1a", 0.0542, 0.0065, 0.729], ["Se", "1a", 0.4078, 0.6944, 0.658], ["Se", "1a", 0.3436, 1.0438, 0.3731], ["Se", "1a", 0.3401, 0.3562, 0.0456], ["Se", "1a", 0.6812, 0.366, 0.7123], ["Se", "1a", 0.6359, -0.0166, 0.0061], ["Se", "1a", 0.6955, 0.6849, 0.3146], ["Se", "1a", 1.0104, 0.649, 0.0267]], "relaxed_in": "r²SCAN+rVV10", "starting_structure": "a calculated one from the Materials Project"}, "values": {"host_band_gap_eV": 1.22, "stable_charges": [2, 0], "further_charges_may_be_stable": true, "transition_levels": [{"charges": "+2/0", "above_valence_band_eV": 0.36, "below_conduction_band_eV": 0.86}]}, "ground_state": {"method": "r²SCAN+rVV10", "program": "our DFT code", "energy_above_hull_meV_per_atom": 28, "magnetic_order": "none"}, "notes_on_the_results": {"notes": ["Charges from +2 to 0 were calculated, in a supercell of 54 atoms whose images lie 12.5 Å apart. There, at one mean-value k-point, away from Γ, VASP relaxed nine defect structures with PBEsol, and then, with r²SCAN+rVV10, the best at each charge that the defect held. A relaxation stops, often at its first step in the second functional, once it is predicted to gain under 4 meV more in the first or 8 meV in the second, and that gain is counted. One that runs out of steps may have up to 50 meV left. The size correction (after Kumagai and Oba) uses a static permittivity taken as 13.1 to 16.2 by axis. In our DFT code's perturbation theory with r²SCAN a polar vibration is too near zero in frequency to fix the permittivity, and that vibration is taken as real and very soft. That functional gives this crystal a direct gap of only 0.55 eV, so the permittivity is a rough one, from a coarse k-mesh that avoids the points of high symmetry. Of two sites it is on the one that is lowest at a charge of +2, by 0.70 eV in PBEsol. Its other charges were started only there, and on another site its levels may differ. Of the nine sites that Se has, only three were calculated.", "VASP then ran DD-RSH-CAM on two of the defect's structures and on the perfect cell, with the atoms held. Those are the states that were stable in r²SCAN or might become so, and the hybrid hasn't tested any other charge. The valence-band top is the perfect cell's highest level, moved by r²SCAN's step from its k-point to the true top, and the gap of 1.2 eV is DD-RSH-CAM's by our DFT code. These values leave out spin–orbit coupling, which narrows the ground state's gap by 0.03 eV. DD-RSH-CAM's share of exact exchange falls from 100% at short range to 11% at long range, which is the inverse of the crystal's electronic permittivity, and is half way between at 0.4 Å.", "As the Fermi level rises through the gap, the defect's charge goes from +2 to 0. (+2/0) lies 0.36 eV above the valence-band top and 0.86 eV below the conduction-band bottom. It takes more than one electron at once, and there the charge +1 lies at most 0.36 eV higher (which is what a free hole adds to the charge of 0), so the size of any negative U isn't known. No negative state was found to be stable in the gap.", "Counting from the valence-band top, the study from r²SCAN+rVV10's energies, in HSE06's gap of 1.0 eV, has (+2/0) at 0.05 eV. That puts (+2/0) 0.95 eV below HSE06's conduction-band bottom.", "At a charge of +2, one Hg atom nearby moves 1.3 Å away from the site, and then has 3 Se at 2.49 to 2.88 Å, while one other Hg atom moves 0.8 Å away from the site. At a charge of 0, one Ag atom nearby moves 1.3 Å towards the site, and then has 3 Se at 2.74 to 2.93 Å, 2 Hg at 2.89 to 2.98 Å and 1 Ag at 3.07 Å.", "It didn't settle on every site, so a lower one may have been missed. No run was made at a negative charge, since the search stops where PBEsol shows no level of the defect's own for more electrons, so such a state isn't ruled out.", "The remaining notes are on the crystal's structure and ground state.", "The crystal's relaxation moved far from the starting structure."]}, "run_times": {"this_property": ["Our DFT code, r²SCAN DFPT permittivity and Born charges with their ground state (18 atoms, 90 k-points, further k-points of its own for the field's response): 12 min on 16 vCPUs (AMD EPYC).", "Our DFT code, RPA@r²SCAN dielectric matrix at one q-point with its ground state (18 atoms, 4 k-points, 2,022 empty bands, 150 eV screening cutoff): 3.3 min on 16 vCPUs (AMD EPYC).", "Our DFT code, DD-RSH-CAM single point (18 atoms, 32 k-points): 5.1 min on 32 vCPUs (AMD EPYC).", "Our DFT code, r²SCAN single point (18 atoms, 24 k-points): 62 s on 4 vCPUs (Intel Xeon Platinum 8488C).", "Our DFT code, r²SCAN single point (18 atoms, 90 k-points): 22 s on 16 vCPUs (AMD EPYC).", "Our DFT code, r²SCAN single point with band energies, 2 runs (18 atoms, 60 k-points): 55 s (bands at 15 k-points) and 11 min (bands at 178 k-points) on 4 vCPUs (AMD EPYC).", "Our DFT code, r²SCAN single point with band energies (18 atoms, 60 k-points, bands at 7 k-points): 29 s on 16 vCPUs (AMD EPYC).", "Our DFT code, HSE06 single point, 2 runs (18 atoms, 32 k-points): 5.7 to 10 min each on 32 vCPUs.", "Our DFT code, r²SCAN single point with band energies (18 atoms, 48 k-points, bands at 4 k-points): 90 s on 4 vCPUs (Intel Xeon Platinum 8488C).", "Our DFT code, r²SCAN DFPT permittivity and Born charges with their ground state (18 atoms, 18 k-points): 62 s on one H100 GPU.", "Our DFT code, r²SCAN DFPT Γ-point phonons with their ground state (18 atoms, 18 k-points): 4.0 min on 16 vCPUs (Intel Xeon).", "pydefect, finite-size charge corrections, 8 runs: 2 to 3 s each on 4 vCPUs, summing to 17 s.", "Its runs, timed or not, include those on the perfect crystal, and the semilocal search for the defect's structures."]}}